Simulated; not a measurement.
{"material": "amorphous Ta₅₅Ba₁₉Ge₁₅Si₁₁ oxide", "nominal_atomic_percent": {"Ba": 6.16, "Ge": 4.86, "O": 67.59, "Si": 3.57, "Ta": 17.83}, "how_its_cells_were_made": "The learned potential PET-MAD-S 1.6 cooled 6 melts of about 101 atoms (starting temperature 4000 to 4400 K) at 88 to 97 K/ps, with its pressure corrected to DFT's, to 45% of their starting temperature, and then to 300 K in a few ps. VASP, in r²SCAN+rVV10 without spin, then relaxed each glass's atoms and volume at 0 K. Springs kept the hot anions from pairing. So fast a quench leaves more disorder than a real glass has, and the composition may really crystallise or unmix.", "cell": "Number 1 of 6. One cell's values scatter about the glass's.", "atoms_in_the_cell": {"Ba": 6, "Ge": 5, "O": 69, "Si": 4, "Ta": 18}, "structure": {"method": "A learned potential's quench, last relaxed in r²SCAN+rVV10 by our DFT code.", "cubic_cell_side_angstrom": 11.739, "positions_angstrom": {"Ba": [[2.16, 2.93, 9.61], [0.93, 9.34, 3.75], [3.17, 1.88, 5.46], [8.8, 1.08, 0.46], [8.32, 5.11, 1.75], [8.03, 8.15, 4.66]], "Ge": [[10.93, 3.15, 6.45], [8.17, 8.95, 8.0], [4.67, 10.12, 3.88], [2.24, 7.17, 11.7], [2.69, 7.59, 8.67]], "O": [[4.86, 4.44, 5.93], [6.44, 5.52, 0.01], [9.97, 3.74, 11.71], [1.75, 8.54, 0.94], [7.63, 3.83, 4.22], [2.94, 9.29, 8.03], [4.36, 4.03, 0.79], [6.11, 11.44, 10.66], [2.02, 4.59, 5.49], [4.5, 2.63, 3.11], [9.23, 2.18, 9.63], [3.94, 6.94, 11.55], [7.1, 0.59, 8.36], [6.86, 1.41, 3.14], [6.38, 6.28, 4.4], [11.58, 4.31, 2.52], [4.6, 2.14, 10.76], [7.11, 6.94, 9.41], [4.46, 7.49, 8.9], [11.3, 1.33, 0.7], [8.21, 0.28, 5.21], [0.18, 4.45, 10.37], [2.02, 1.96, 2.87], [7.88, 9.99, 9.35], [9.27, 2.57, 6.09], [1.56, 5.75, 0.58], [8.41, 5.9, 6.16], [8.82, 4.07, 8.11], [1.33, 10.3, 10.74], [3.57, 11.52, 9.54], [5.04, 9.84, 5.6], [9.41, 5.67, 9.77], [4.23, 7.28, 6.21], [1.67, 3.19, 0.73], [8.16, 10.38, 0.99], [8.04, 7.76, 2.11], [10.58, 6.22, 0.84], [9.6, 0.57, 7.51], [7.13, 3.01, 0.53], [6.8, 2.9, 6.81], [4.64, 0.16, 3.88], [6.12, 9.62, 3.0], [2.48, 4.91, 3.07], [6.21, 8.34, 11.54], [1.42, 0.69, 8.27], [0.42, 10.22, 7.86], [3.27, 9.33, 3.41], [11.12, 4.45, 5.32], [3.64, 10.35, 0.3], [3.49, 4.74, 8.04], [0.33, 1.87, 6.03], [1.34, 11.0, 1.62], [6.48, 5.37, 7.54], [1.77, 11.28, 5.59], [9.29, 7.65, 7.97], [11.32, 3.45, 8.12], [1.96, 6.72, 7.37], [6.68, 3.05, 9.36], [5.51, 10.22, 8.34], [10.69, 11.03, 5.51], [2.45, 0.93, 11.58], [5.08, 4.87, 9.79], [0.39, 6.82, 4.04], [4.23, 2.29, 7.83], [6.76, 8.22, 7.14], [8.64, 9.92, 6.61], [5.05, 0.72, 1.31], [9.57, 1.99, 3.11], [1.68, 7.56, 10.06]], "Si": [[6.61, 11.03, 9.18], [2.06, 10.08, 0.48], [5.3, 1.24, 2.81], [9.25, 11.36, 6.24]], "Ta": [[11.59, 4.79, 0.6], [4.36, 0.3, 11.27], [6.82, 4.97, 5.54], [0.68, 5.07, 4.04], [7.03, 9.07, 1.36], [8.21, 2.11, 7.98], [5.61, 6.76, 10.59], [10.16, 3.95, 9.75], [3.29, 5.59, 6.43], [1.93, 10.73, 9.01], [1.24, 1.23, 1.25], [3.06, 3.53, 2.03], [8.29, 2.01, 4.3], [8.26, 5.98, 8.2], [5.79, 3.63, 11.22], [5.34, 3.71, 8.05], [0.39, 11.73, 6.64], [4.95, 8.81, 7.16]]}}, "density": {"method": "The volume that VASP's r²SCAN+rVV10 gave after the learned potential's quench.", "known_error": "It was 4% from the measured density (root mean square) in 45 oxide glasses and dense films.", "g_per_cm3": 5.81}, "thermal_conductivity": {"method": "Calculated by the harmonic theory of Allen and Feldman, in r²SCAN+rVV10 without spin, by our plane-wave PAW DFT code. That relaxed the cell's atoms again at its volume, to 0.003 eV/Å, and found its force constants by perturbation theory, at 500 eV and Γ. They were interpolated to 4×4×4 wavevectors, with the long-ranged forces of the Born charges. A mode's diffusivity sums its couplings to the others by the heat flux, and we gave that sum's delta function a Gaussian's standard deviation of 1.1 meV, which is four spacings of the lower half of the modes. The modes have Bose–Einstein statistics, and the structure is frozen at every temperature. Anharmonicity, the long free paths of sound waves, any electrons' heat and a film's interfaces are left out.", "known_error": "It usually reads low, and it failed its check on films. For about 55 bulk oxide glasses at room temperature, it gave a median 0.8 of the measured value, and 0.65 to 1.1 for eight in ten. About a quarter of those were measured as diffusivities, which we multiplied by our own heat capacities. For 19 oxide and nitride films the median was 0.8 too, but that range was 0.5 to 1.6, and it predicted the changes between one laboratory's films no better than assuming none. In–Zn and In–Ga–Zn oxides read 0.45 to 0.75, and no oxide of Hf or Zr could be checked. Other temperatures are nearly unchecked, and the cold values can be much lower still, as Si₃N₄'s was at 100 K.", "at_300_k_w_per_m_k": 0.467, "along_x_y_and_z_at_300_k_w_per_m_k": [0.413, 0.521, 0.466], "by_temperature_w_per_m_k": {"100 K": 0.269, "150 K": 0.344, "200 K": 0.398, "250 K": 0.437, "300 K": 0.467, "400 K": 0.506, "500 K": 0.53, "600 K": 0.545}}, "dielectric_response": {"method": "Perturbation theory in r²SCAN+rVV10 by our DFT code, on a shifted 2×2×2 mesh, with the ions' part from the harmonic modes at Γ. One soft mode can dominate that part in a cell.", "known_error": "These weren't themselves checked against measurements. In 356 oxide cells both constants were a median 2% above those of a method in VASP, whose static constant erred by about 25% against measured oxides. That one was 1.6 to 1.8 times too high for five of nine films with much La or Zr, and only 0.4 to 0.6 of the four highest measured constants, those of Nb₂O₅, SrTa₂O₆, LaLuO₃ and a bismuth borate.", "electronic_dielectric_constant": 3.28, "static_dielectric_constant": 14.8, "mean_born_charges_e": {"Ba": 2.84, "Ge": 3.52, "O": -2.05, "Si": 3.65, "Ta": 5.14}}, "run_times": ["r²SCAN+rVV10 relaxation, perturbation theory with a field and Allen–Feldman sums in our DFT code (102 atoms): 732 s on 16 vCPUs (AMD EPYC)."]}